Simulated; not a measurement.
{"fragment": "SiH2CH3", "formula": "SiCH5", "covered_by": "CH3*, 14 in the cell, or 8.9 a nm²", "face": "IrSi(011)", "about": "Part of a network of reactions for the thermal atomic layer deposition of IrSi on itself. The slab was cut from the crystal at rev-vdW-DF2's lattice (a = 5.556, b = 3.295, c = 6.265 Å), and is 7.4 Å thick, with its lowest 50% of atoms held and Si outermost. In rev-vdW-DF2 it had the lowest surface energy, by only 1 to 3%, of 38 endings of 9 low-index faces that aren't polar, each in its smallest cell, at chemical potentials midway between those of the film's equilibria with its two neighbouring solids. In rev-vdW-DF2's tests of this slab with Cl, CO and an adatom, a finer k-mesh than the energies' moved an energy of adsorption by up to 0.03 eV (1.6%), and more held layers by 0.07 eV (4.1%), where the percentages are of those energies' mean size.", "method": "Plane-wave PAW DFT in our DFT code. rev-vdW-DF2 made the structures and vibrations, from starts that learned potentials proposed, and r²SCAN+rVV10, optB88-vdW and RPBE are single points on those structures. optB88-vdW is close kin to rev-vdW-DF2, so their agreement shows little. RPBE has no dispersion, so it binds large fragments too weakly, to the slab and to each other. A star marks what is adsorbed. Energies are electronic, with no zero-point energy unless they say so. PET-MAD ran with D3 dispersion. The slab is Ir48Si48, with its lowest 48 atoms held, in a cell of 1.57 nm² by 25 Å, with a dipole correction. Its k-mesh is 2×2 shifted for structures and 2×2 shifted for energies, which are extrapolated from a Gaussian smearing of 0.2 eV. Each energy had a search for lower electronic states. rev-vdW-DF2's also tested for a magnet, and the other methods have spin only where it found one. In a bond or a structure the slab's atoms are marked (s) and the layer's (l), and z is from the slab's highest atom under the layer alone. Atoms count as bonded within 1.22 times the sum of their covalent radii plus 0.1 Å, and hollows of different stacking aren't told apart. Wavenumbers are with the slab held still, so by the reduced mass the stretch of a bond to one of its atoms is too low, by up to about half where that atom is much the lighter. The layer is held still too, so the stretch of a heavy atom's bond to one of its light atoms can be several times too low. The layer's copies are spectators, and whatever the equation names is added to them. Every structure has that same count, which stay whole on the slab but are arranged anew, and its energy is taken against the layer alone, as its own search arranged it, which needn't be the lowest way. What is added can squeeze the spectators into the rest of a small cell, which can cost more than on a wide face at this coverage. Only a metal atom that is added, bare or in a complex, may bond to spectators, and not if one of its ligands is their like. Any other bond to one counts as another species, and so as another step. Whether such a layer would form, or last at a process's temperature, isn't tested here.", "the_layer_alone_in_rev-vdW-DF2": {"copies_by_their_bonds": {"C to 1 Si": 8, "C to 1 Ir": 6}}, "known_errors": ["Against 9 binding energies of H, O and small molecules on Ru, Rh and Ir, derived from measurements, the mean absolute error was 0.33 eV (29% of the mean size) in rev-vdW-DF2, 0.49 (43%) in r²SCAN+rVV10, 0.33 (29%) in optB88-vdW and 0.29 (25%) in RPBE. In rev-vdW-DF2, all of them were too strong. RPBE's error is mostly that of NH₃ and two alkanes, which it binds too weakly or not at all. In rev-vdW-DF2, 7 differences between them of over 0.2 eV (0.61 on average) were 25% off, and 100% had the right sign. So rev-vdW-DF2 missed our pass mark (0.2 eV and 25%, with differences under 50% off and 85% right in sign). Trends between faces are barely tested. No measured case had a halogen, a precursor or a large ligand, or was on Mo or a compound.", "That check is of clean faces. Among spectators only two values were checked, water's binding among O on Ru and CO's barrier to burning among O on Rh (with 0.44 of a layer, against the measured 0.5), and the mean absolute error was 0.18 eV (20% of the mean size) in rev-vdW-DF2, 0.33 (37%) in r²SCAN+rVV10, 0.18 (21%) in optB88-vdW and 0.27 (30%) in RPBE. These are too few for a pass.", "A lower arrangement may exist. A fragment that is no step's reactant has seldom had such a start.", "Of 161 random states and tops on covered faces, a search twice as long from another seed found one lower by over 0.1 eV for 29 (18%), by 1.12 eV at most, and only a higher one for 25. It found one for 1 of the 2 that had none.", "In 14 random cases with no spin in the narrower cells, VASP's r²SCAN+rVV10 gave the saddles' heights over their two ends within 0.008 eV of this program's on average (1.0% of their mean size), and 0.04 eV at worst."], "search": "The learned potential PET-MAD relaxed 64 starts, and then 32 changes to the lowest. Some were set aside, as a spectator rose out of contact with the slab (7 starts); it broke up (2 starts). Another learned potential relaxed the lowest again. DFT relaxed 2 of the proposed structures.", "reaction": "CH4(g) + SiH4(g) → SiH2CH3* + 1.5 H2(g)", "its_energy_eV": {"covered": {"rev-vdW-DF2": -0.3, "r²SCAN+rVV10": -0.52, "optB88-vdW": -0.13, "RPBE": 1.09, "range": "1.61 eV, 316% of their mean size (0.39 eV without RPBE)", "signs": "differ, but only by RPBE's"}, "clean": {"rev-vdW-DF2": -1.34, "r²SCAN+rVV10": -1.58, "optB88-vdW": -1.2, "RPBE": -0.58}}, "rise_from_the_clean_face_eV": {"rev-vdW-DF2": 1.04, "r²SCAN+rVV10": 1.07, "optB88-vdW": 1.06, "RPBE": 1.67, "range": "0.63 eV, 52% of their mean size (0.03 eV without RPBE)", "signs": "agree"}, "in_rev-vdW-DF2": {"bonded": "Si to 2 Ir; H to 1 Ir", "bonded_on_the_clean_face": "Si to 2 Ir; H to 1 Ir", "bonds_to_the_slab_Å": {"Si5–Ir(s)": [2.34, 2.51], "H6–Ir(s)": [1.68]}, "own_bonds_Å": {"C1–H2": 1.09, "C1–H3": 1.1, "C1–H4": 1.1, "C1–Si5": 1.91, "Si5–H6": 1.78, "Si5–H7": 1.48}, "bader_charge_e": 0.53, "bader_charges_e": {"C1": -0.67, "H2": 0.02, "H3": 0.01, "H4": 0.01, "Si5": 2.15, "H6": -0.33, "H7": -0.66}, "work_function_eV": {"the_layer_alone": 4.3, "with_it": 4.18}, "wavenumbers_cm-1": "151 180 231 243 270 327 568 648 666 726 755 907 928 1229 1408 1410 1834 2236 2942 3010 3078", "to_the_nearest_spectators_Å": ["H7–H(l) 1.75", "H6–H(l) 2.20", "Si5–H(l) 2.52"], "structure_Å": "C1 0.00 0.00 2.81; H2 -0.51 -0.96 2.96; H3 -0.60 0.79 3.29; H4 0.96 -0.03 3.34; Si5 0.27 0.61 1.03; H6 -1.51 0.64 0.89; H7 0.81 1.95 1.37; Ir(s) 1.16 -0.12 -1.01; Ir(s) -1.46 1.00 -0.76; H(l) 1.84 3.37 1.30; H(l) -3.02 0.70 2.48; H(l) -1.21 -1.43 1.06"}, "run_times": ["a search for a fragment's layers with the learned potential PET-MAD (176 atoms): 4,402 s on 16 vCPUs (AMD EPYC).", "anneals by molecular dynamics, and relaxations with a learned potential, and not DFT (152 atoms): 132 s on one shared H100.", "relaxations with a learned potential, and not DFT, 2 runs (152 to 159 atoms): 1 to 3 s each on one shared H100.", "rev-vdW-DF2 relaxation of a slab in our DFT code, 7 runs (152 to 159 atoms): 141 to 373 s each on 16 vCPUs (AMD EPYC).", "rev-vdW-DF2 single point on a slab in our DFT code, with a search for lower electronic states, 3 runs (152 to 159 atoms): 36 to 456 s each on 16 vCPUs (AMD EPYC, Intel Xeon).", "a search for a fragment's poses with the learned potential PET-MAD (103 atoms): 279 s on 16 vCPUs (Intel Xeon).", "a search for a fragment's poses among spectators with the learned potential PET-MAD (159 atoms): 599 s on 16 vCPUs (Intel Xeon).", "r²SCAN+rVV10 single point on a slab in our DFT code, with a search for lower electronic states, 2 runs (152 to 159 atoms): 242 to 477 s each on 16 vCPUs (AMD EPYC, Intel Xeon).", "optB88-vdW single point on a slab in our DFT code, with a search for lower electronic states, 2 runs (152 to 159 atoms): 68 to 72 s each on 16 vCPUs (AMD EPYC, Intel Xeon).", "RPBE single point on a slab in our DFT code, with a search for lower electronic states, 2 runs (152 to 159 atoms): 39 to 51 s each on 16 vCPUs (AMD EPYC).", "rev-vdW-DF2 force constants of an adsorbate by finite differences in our DFT code, 2 runs (159 atoms): 364 to 1,549 s each on 16 vCPUs (AMD EPYC, Intel Xeon)."]}